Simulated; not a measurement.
{"formula": "KMo6S8", "space_group": "R-3", "property": "magnetic moments under pressure", "method": {"name": "r²SCAN, from cells of slightly less and more volume with the shape and atoms relaxed, at 0 K", "program": "dft", "known_error": "In our tests of r²SCAN on three strongly magnetic metals, the net moment's fall with pressure was within 12% of the measured one in two of them, but three times too small in YFe₂, and in 29 crystals whose d ln m/d ln V was 1 or more, another meta-GGA found no magnetic order in half, and typically differed by a factor of two in the rest."}, "caution": "Some of these results are doubtful; see the notes after them.", "structure": {"cell": {"a": 9.356, "c": 11.699}, "sites": [["K", "3a", 0, 0, 0], ["Mo", "18f", 0.009, 0.1679, 0.4042], ["S", "6c", 0, 0, 0.2478], ["S", "18f", 0.0203, 0.3141, 0.5832]], "relaxed_in": "r²SCAN", "starting_structure": "a calculated one from the Materials Project"}, "values": {"log_moment_slope_with_log_volume": null, "hydrostatic_bulk_modulus_GPa": 43.2}, "ground_state": {"method": "r²SCAN", "program": "dft", "energy_above_hull_meV_per_atom": 29, "magnetic_order": "ferromagnetic", "kind_of_order_is_decided_in_this_method": false}, "notes_on_the_results": {"notes": ["With 2% less and more volume (steps of 0.02 in ln V), and the shape and atoms relaxed, in the same magnetic order, the pressure changes by +0.95 and −0.78 GPa, which is a bulk modulus of 43.2 GPa. Each 1% of volume changes a by 0.43% and c by 0.15%.", "The integral of the spin density's size, which is 0.09 μB per atom, changes by +1.64% when squeezed and by −9.29% when stretched. Those make no single slope, as where the spin state changes. The squeezed side alone gives a d ln m/d ln V of −0.82 and the stretched side −4.65, and neither counts as a result.", "Its elastic constants didn't settle whether the structure is mechanically stable, and these results are for it with its symmetry kept.", "The remaining notes are on the crystal's structure and ground state.", "The magnetic order is undecided, since a rougher run with opposed spins, which are slight within the atomic spheres, ended near or below parallel spins and wasn't followed up. DFT often gives a metal weak moments that the real one lacks, so this one's may not be real."]}, "run_times": {"this_property": ["r²SCAN relaxation in a fixed cell, 5 runs (15 atoms, 324 k-points, spin-polarised): from 30 s (2 steps) to 70 s (5 steps) on 16 vCPUs (AMD EPYC), summing to 4.2 min."]}}